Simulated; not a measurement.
{"formula": "La2C2S", "space_group": "C2/c", "property": "plasma frequency and Fermi velocity", "method": {"name": "r²SCAN", "program": "The DFT code and BoltzTraP2 26.3.1", "known_error": "In our tests on 28 metals, its plasma frequencies missed the measured ones by 13% in the median and were mostly too high, most of all in the magnets Fe and FeSn, at 1.7 and 2.6 times the measured."}, "notes": ["BoltzTraP2 interpolated the bands from 2018 irreducible k-points. The sums over the Fermi surface are at 300 K, without spin–orbit coupling. The plasma frequency is Drude's, unscreened. All electrons are taken to have one mean free path λ, which isn't calculated. Correlations that make electrons heavier are left out."], "values": {"plasma_frequency_eV": 2.61, "rms_fermi_velocity_1e5_m_per_s": 4.36, "resistivity_times_mean_free_path_1e-16_ohm_m2": 34.6, "lowest_plasma_frequency_eV": 1.43, "highest_plasma_frequency_eV": 3.42, "resistivity_times_mean_free_path_along_best_axis_1e-16_ohm_m2": 22.2, "resistivity_times_mean_free_path_along_worst_axis_1e-16_ohm_m2": 85.8}, "structure": {"cell": {"a": 14.618, "b": 4.129, "c": 7.118, "beta": 104.35}, "sites": [["La", "8f", 0.1318, 0.2199, 0.1509], ["C", "8f", 0.2205, 0.3381, 0.5337], ["S", "4e", 0, 0.7209, 0.25]], "relaxed_in": "r²SCAN", "starting_structure": "a calculated one from the Alexandria database"}, "ground_state": {"method": "r²SCAN", "program": "dft", "energy_above_hull_meV_per_atom": 35, "magnetic_order": "none"}, "notes_on_the_results": {"notes": ["The plasma frequency is 3.42 eV along b, 2.58 at 11° from c and 1.43 at 11° from the normal to the bc plane, with a root mean square of 2.61. On their own k-mesh, these sums have 0.29 states per eV and atom at the Fermi level.", "The resistivity times λ is 22.2 × 10⁻¹⁶ Ω m² along b, 33.3 at 8° from c and 85.8 at 8° from the normal to the bc plane, with a harmonic mean of 34.6.", "The remaining notes are on the crystal's structure and ground state.", "The crystal lies 35 meV per atom above another structure of this formula, one from our own calculations in space group C2/m."]}, "run_times": {"this_property": ["r²SCAN single point with band energies, 7 runs (10 atoms, 240 k-points): from 13 s (bands at 262 k-points) to 95 s (bands at 2,018 k-points) on 16 vCPUs (AMD EPYC), summing to 3.3 min.", "BoltzTraP2, band interpolation and Boltzmann transport, 4 runs (10 atoms, 4 bands): from 3 s (109 irreducible k-points) to 22 s (2,018 irreducible k-points) on 4 vCPUs (AMD EPYC), summing to 33 s.", "Together these used 56 vCPU-minutes."]}}